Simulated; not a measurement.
{"film": "amorphous In–Ga–Zn oxide (In:Ga:Zn = 2:1:1)", "defect": "one added H", "series": "Added H atoms in amorphous In–Ga–Zn oxide (In:Ga:Zn = 2:1:1), from site to site", "method": "Plane-wave PAW DFT in our DFT code, at the one k-point (¼, ¼, ¼) and at the film's own fixed lattice. r²SCAN found the structures, with the middle of a smooth cutoff at 330 eV in the searches and then at 540 eV. HSE06, DD-PBE0 and HISS are single points at those structures, at 510 eV. DD-PBE0 has 1/ε∞ = 0.267 of exact exchange, by the film's calculated ε∞, and HISS is a double range-separated hybrid. An even number of electrons was relaxed without spin, and then tested for a lower magnetic state in r²SCAN, but in the hybrids only at saddles with a narrow gap. \"HSE06, relaxed\" is no single point, but has each structure converged again in HSE06. At each charge DFT relaxed starting structures about the site, and for a full shell that stayed there a learned potential proposed more. The lowest form at the site was taken, which needn't be the lowest in the cell. Where hops were searched, it then settled, step by step, into any lower minimum that it reaches with its electrons kept, either over less than 0.2 eV or, if that minimum is no hop away, by a way no higher than its lowest hop. Values are for the settled form unless they say otherwise. H was searched throughout one sphere, of radius 3.5 Å about an O, so its forms lie at different places. At +1 it's a hydroxyl. At −1 it was searched as H⁻ on metal, and separately as a hydroxyl beside two electrons that metals trap within 4.2 Å of the H, and a level takes the lower of those in each method unless it says otherwise. That second search mostly began by drawing two metals together as the O between them made way. It had no learned potential, hops or settling, so how fast its form arises is unknown, and charge 0 wasn't started from it. A hop moves an O or H by over 1.5 Å to another site, or changes what an H is bonded to. It keeps any trapped electrons at every minimum and saddle on its way, and in r²SCAN has a barrier back of at least 0.15 eV. Its barrier is r²SCAN's highest saddle over the start, with no zero-point energy or correction for images. Where it has several, those within 0.1 eV of that one were tested too, and some lower ones, as where its prefactor is large. Its rate adds the waiting time over any of them that lengthens the wait by a quarter or more in some method. An untested one may still be the slowest. A rate is along that one way, and counts no time in any minimum but the start. A hop's end may fall further. A single hop may be undone, so these aren't the activation energies of diffusion. Climbing-image nudged elastic bands (NEBs) ran towards the likeliest neighbouring minima. A saddle was sought at each hump, and any that converged was relaxed down both sides, until saddles, or NEBs with no hump, joined the two ends, or a few rounds had run. The lowest hops found are given, with each sort of end in turn. Rates are from harmonic transition-state theory with quantum modes and no thermal expansion, times Skodje and Truhlar's tunnelling factor for a parabolic barrier. A prefactor is one saddle's rate divided by exp(−barrier/kT), so it includes the zero-point energy, which the barrier leaves out. Every method's rate has r²SCAN's prefactor, in which any other mode within 15 cm⁻¹ of zero counts as 15. The modes are the whole cell's, at the lower cutoff. Structures and charges are r²SCAN's. In, Ga and Zn count as bonded to O within 2.65, 2.35 and 2.5 Å, and to H within 2.45, 2.2 and 2.25. A bond to O is broken or made if it passes that by 0.15 Å on both sides. Coordinates are in Å from the O, the vacant site, the H or the middle of two H.", "film's_making": "The film is modelled by 8 cubic, periodic and stoichiometric cells of 171 atoms, with no surface and no hydrogen of their own. A learned potential cooled each from a melt, at 10 K/ps from 1,900 to 700 K, at no pressure. r²SCAN relaxed the cells to zero pressure, though a cube keeps a shear stress of about 1 GPa, and aged them: it put a vacancy (neutral, and +2) or a proton at each O, or a hydride beside each metal atom, relaxed, undid that and relaxed again, and kept any form that was over 0.04 eV lower with no O–O or metal–metal bond. A wider search can still find lower ones. A sputtered or ALD film isn't made so, and its structure may differ.", "known_errors": "At 34 sites r²SCAN's search was repeated with twice the effort and another seed. Of their 50 lowest barriers, 37 stayed within 0.05 eV. The rest moved by a median of 24%, and three several-fold, mostly as the defect began in another form. At the full cutoff and with opposite finite differences, 12 hops' r²SCAN prefactors moved by 0.08 of a decade (root mean square; 20%), but the harmonic approximation itself wasn't tested. Converged again in cells eight times as large, in r²SCAN at the lower cutoff, 61 barriers moved by 0.10 eV (root mean square; 12% of their mean), and most where the defect rearranges the film widely. Nine more had saddles whose filled level lay over r²SCAN's conduction edge or within 0.3 eV of it, and at least four of those ionised. Even with their electrons kept at the defect, the nine fell by 25% on average (17% in HSE06 at those structures), and two by over 75%. At the same structures, 31 r²SCAN barriers differed in VASP by 0.05 eV (root mean square; 6%). Against the RPA at the same structures, 36 barriers of defects with H were on average 12% lower in r²SCAN, and 7 to 8% in HSE06 and DD-PBE0, while HISS's scattered by 12%. For 24 of bare vacancies, the root mean square difference was 5% in HSE06 and DD-PBE0, 10% in r²SCAN and 14% in HISS. ", "lab_check": "We found no measurement of single hops in a film, or of H⁻'s, so only H⁺'s long-range diffusion was tested. For H⁺ in crystalline In₂O₃, HSE06's diffusivity at 450 °C was 6 times the measured one, within our bar of 30 times, but its activation energy was 44% (0.21 eV) too high, which misses our bar of 25%. In amorphous InGaZnO₄, HSE06's diffusivity (a geometric mean of eight cells) was off from four measured ones by a factor of 12 (from the logarithms' root mean square), within the bar of 30, being about 12 times too low at 100 °C and 19 times too high at 400. Its activation energy was 54% (0.44 eV) over the slope through those four, which misses the bar of 25%, and the other methods' were 46 to 68% over. The search was widened after the first comparison, in which HSE06 had a factor of 14 and 61%. The four are from one study, by way of a later paper's figure, of films rich in H whose ratio we took to be 1:1:1, and don't lie on one line: deuterium's slope up to 200 °C is 0.89 eV, and H's from 300 °C is 1.29. In crystalline ZnO, where we set no bar as measured slopes disagree, HSE06's diffusivity at 300 °C was about 85 times two measured ones, which traps may lower. Models of films' anneals and transistors' drift that were built on like calculations have missed their tests against measurements.", "cell": {"atoms": "In36 Ga18 Zn18 O99", "side_Å": 13.19, "film's_density_g/cm³": 6.1}, "site": "cell 5, site 170, an O that was chosen at random, apart from its cell's others", "charges": [{"charge": "+1", "start": {"hydrogen_is": "a hydroxyl", "hydrogen": [{"nearest_O_Å": 0.986, "next_O_Å": 1.89, "between_those_O_Å": 2.8, "nearest_O's_metals": "Ga at 1.98 Å (5 O), In at 2.32 Å (5 O), In at 2.34 Å (5 O)", "Bader_charge_e": 0.62}]}, "search": "15 relaxations at neighbouring places, 27 NEBs and 28 saddles", "hops": [{"hop": "the proton moves to another O", "saddles_on_the_way": 2, "H_moves_Å": [2.03], "film's_change": {"furthest_move": "Ga by 0.42 Å"}, "saddle": {"its_unstable_mode_moves_most": "H", "hydrogen": [{"nearest_O_Å": 1.232, "next_O_Å": 1.23, "between_those_O_Å": 2.46, "nearest_O's_metals": "Ga at 1.91 Å (4 O), In at 2.14 Å (5 O), In at 2.32 Å (6 O)", "Bader_charge_e": 0.62}], "atoms_within_3.5_Å_of_the_moving_H_xyz": "H 0.00 0.00 0.00; O 0.85 -0.46 -0.77; O -0.79 0.62 0.72; Ga 0.58 1.56 1.57; Ga -0.12 -0.26 -2.40; O -1.85 -0.27 -1.75; O 1.44 2.23 0.09; In 0.77 -2.57 -0.44; O 0.00 -2.31 1.50; O 1.63 0.19 2.24; In -2.47 1.24 -0.37; In 2.54 1.00 -1.39; Ga 0.63 -1.29 2.85; O 0.60 1.36 -2.87; Zn -1.95 0.79 2.61", "imaginary_wavenumber_cm⁻¹": 906}, "end": {"hydrogen_is": "a hydroxyl", "hydrogen": [{"nearest_O_Å": 0.996, "next_O_Å": 1.8, "between_those_O_Å": 2.78, "nearest_O's_metals": "Ga at 1.95 Å (4 O), In at 2.18 Å (5 O), In at 2.37 Å (6 O)", "Bader_charge_e": 0.62}]}, "end_over_the_start_eV": {"r²SCAN": 0.57, "HSE06": 0.57, "DD-PBE0": 0.57, "HISS": 0.57, "HSE06, relaxed": 0.57}, "barrier_eV": {"r²SCAN": 0.75, "HSE06": 0.8, "DD-PBE0": 0.81, "HISS": 0.9, "HSE06, relaxed": 0.8}, "barrier's_range_across_methods": {"eV": 0.15, "percent_of_their_mean": 18}, "zero-point_change_eV": -0.14, "rates": {"100 °C": {"prefactor_THz": 770.0, "log10_of_the_rate_per_second": {"r²SCAN": 4.7, "HSE06": 4.1, "DD-PBE0": 3.9, "HISS": 2.7, "HSE06, relaxed": 4.1}, "range_in_decades": 2.0, "H's_rate_over_D's": 3.3}, "250 °C": {"prefactor_THz": 240.0, "log10_of_the_rate_per_second": {"r²SCAN": 7.1, "HSE06": 6.7, "DD-PBE0": 6.5, "HISS": 5.7, "HSE06, relaxed": 6.7}, "range_in_decades": 1.4, "H's_rate_over_D's": 2.5}, "400 °C": {"prefactor_THz": 130.0, "log10_of_the_rate_per_second": {"r²SCAN": 8.5, "HSE06": 8.1, "DD-PBE0": 8.0, "HISS": 7.4, "HSE06, relaxed": 8.1}, "range_in_decades": 1.1, "H's_rate_over_D's": 2.1}}}, {"hop": "the proton moves to another O", "saddles_on_the_way": 1, "H_moves_Å": [2.04], "film's_change": {"furthest_move": "Ga by 0.39 Å", "bonds_broken": "1 Zn–O"}, "saddle": {"its_unstable_mode_moves_most": "H", "hydrogen": [{"nearest_O_Å": 1.234, "next_O_Å": 1.27, "between_those_O_Å": 2.43, "nearest_O's_metals": "Ga at 1.87 Å (4 O), In at 2.30 Å (5 O), In at 2.34 Å (6 O)", "Bader_charge_e": 0.62}], "atoms_within_3.5_Å_of_the_moving_H_xyz": "H 0.00 0.00 0.00; O -1.16 -0.42 0.06; O 1.26 -0.17 -0.07; In 0.32 -2.17 -0.21; Ga 2.26 0.72 1.21; Ga -2.52 0.53 -0.79; O 0.58 -1.62 -2.19; O 0.93 1.68 2.04; O 0.58 2.66 -0.68; In 2.38 -0.53 -2.05; Zn -0.11 3.05 1.11; In -2.67 -1.46 1.51; O -2.33 2.33 -0.84", "imaginary_wavenumber_cm⁻¹": 1251}, "end": {"hydrogen_is": "a hydroxyl", "hydrogen": [{"nearest_O_Å": 0.975, "next_O_Å": 2.49, "between_those_O_Å": 3.45, "nearest_O's_metals": "Ga at 1.93 Å (4 O), In at 2.32 Å (6 O), In at 2.35 Å (5 O)", "Bader_charge_e": 0.61}]}, "end_over_the_start_eV": {"r²SCAN": 0.53, "HSE06": 0.49, "DD-PBE0": 0.48, "HISS": 0.41, "HSE06, relaxed": 0.49}, "barrier_eV": {"r²SCAN": 0.96, "HSE06": 0.97, "DD-PBE0": 0.98, "HISS": 1.02, "HSE06, relaxed": 0.96}, "barrier's_range_across_methods": {"eV": 0.06, "percent_of_their_mean": 7}, "zero-point_change_eV": -0.13, "rates": {"100 °C": {"prefactor_THz": 2100.0, "log10_of_the_rate_per_second": {"r²SCAN": 2.4, "HSE06": 2.3, "DD-PBE0": 2.1, "HISS": 1.6, "HSE06, relaxed": 2.4}, "range_in_decades": 0.9, "H's_rate_over_D's": 7.2}, "250 °C": {"prefactor_THz": 410.0, "log10_of_the_rate_per_second": {"r²SCAN": 5.4, "HSE06": 5.3, "DD-PBE0": 5.2, "HISS": 4.8, "HSE06, relaxed": 5.4}, "range_in_decades": 0.6, "H's_rate_over_D's": 3.5}, "400 °C": {"prefactor_THz": 190.0, "log10_of_the_rate_per_second": {"r²SCAN": 7.1, "HSE06": 7.0, "DD-PBE0": 7.0, "HISS": 6.6, "HSE06, relaxed": 7.1}, "range_in_decades": 0.5, "H's_rate_over_D's": 2.6}}}, {"hop": "the proton moves to another O", "saddles_on_the_way": 2, "at_the_highest": "H turns on its O", "H_moves_Å": [2.62], "film's_change": {"furthest_move": "Zn by 2.02 Å", "move_over_0.5_Å": "2 Zn and 2 O", "bonds_broken": "4 Zn–O", "bonds_made": "3 Zn–O"}, "saddle": {"its_unstable_mode_moves_most": "H", "hydrogen": [{"nearest_O_Å": 0.964, "next_O_Å": 2.24, "between_those_O_Å": 3.03, "nearest_O's_metals": "Ga at 1.86 Å (4 O), In at 2.10 Å (5 O)", "Bader_charge_e": 0.57}], "atoms_within_3.5_Å_of_the_moving_H_xyz": "H 0.00 0.00 0.00; O 0.36 0.53 -0.72; Zn -1.28 -0.99 1.53; O 0.56 -0.64 2.07; Ga 1.83 1.39 0.03; In -1.25 1.12 -1.93; O 1.34 -2.37 -0.03; O -1.95 0.85 1.81; Ga 2.06 -1.43 1.35; O -2.76 0.15 -0.85; O 1.05 2.58 1.14; O -1.68 -2.50 0.27; O 2.95 0.08 0.70; O -0.52 -0.42 -3.24; O -1.80 2.77 -0.66", "imaginary_wavenumber_cm⁻¹": 430}, "end": {"hydrogen_is": "a hydroxyl", "hydrogen": [{"nearest_O_Å": 0.987, "next_O_Å": 1.97, "between_those_O_Å": 2.89, "nearest_O's_metals": "Ga at 1.88 Å (4 O), In at 2.12 Å (5 O)", "Bader_charge_e": 0.61}]}, "end_over_the_start_eV": {"r²SCAN": 1.01, "HSE06": 0.97, "DD-PBE0": 0.97, "HISS": 0.95, "HSE06, relaxed": 0.97}, "barrier_eV": {"r²SCAN": 1.28, "HSE06": 1.25, "DD-PBE0": 1.25, "HISS": 1.22, "HSE06, relaxed": 1.24}, "barrier's_range_across_methods": {"eV": 0.06, "percent_of_their_mean": 4}, "zero-point_change_eV": -0.01, "rates": {"100 °C": {"prefactor_THz": 19.0, "log10_of_the_rate_per_second": {"r²SCAN": -4.0, "HSE06": -3.6, "DD-PBE0": -3.6, "HISS": -3.2, "HSE06, relaxed": -3.5}, "range_in_decades": 0.8, "H's_rate_over_D's": 1.5}, "250 °C": {"prefactor_THz": 19.0, "log10_of_the_rate_per_second": {"r²SCAN": 1.0, "HSE06": 1.3, "DD-PBE0": 1.2, "HISS": 1.5, "HSE06, relaxed": 1.3}, "range_in_decades": 0.5, "H's_rate_over_D's": 1.4}, "400 °C": {"prefactor_THz": 20.0, "log10_of_the_rate_per_second": {"r²SCAN": 3.7, "HSE06": 4.0, "DD-PBE0": 3.9, "HISS": 4.2, "HSE06, relaxed": 4.0}, "range_in_decades": 0.4, "H's_rate_over_D's": 1.4}}}]}, {"charge": "−1", "start": {"hydrogen_is": "H on metal", "hydrogen": [{"nearest_O_Å": 2.432, "its_metals": "Zn at 1.67 Å (3 O), In at 1.96 Å (5 O)", "Bader_charge_e": -0.44}]}, "search": "22 relaxations at neighbouring places, 12 NEBs and 15 saddles", "ionising": "It can give electrons to the conduction band, as it becomes a hydroxyl. In r²SCAN the lowest such way found has its top 0.82 eV over the start. That is only an upper bound, and has no rate, since the band lies well over its true edge at this k-point. That way is lower than any hop that was found at this charge, so in r²SCAN it would probably ionise first.", "hops": [{"hop": "H moves among the metals", "saddles_on_the_way": 1, "H_moves_Å": [3.63], "film's_change": {"furthest_move": "Ga by 0.92 Å", "move_over_0.5_Å": "1 Ga and 1 Zn", "bonds_broken": "1 Ga–O", "bonds_made": "1 Zn–O"}, "saddle": {"its_unstable_mode_moves_most": "H", "hydrogen": [{"nearest_O_Å": 2.244, "its_metals": "Ga at 1.59 Å (4 O), In at 2.43 Å (5 O)", "Bader_charge_e": -0.4}], "atoms_within_3.5_Å_of_the_moving_H_xyz": "H 0.00 0.00 0.00; Ga -1.50 -0.53 -0.03; O 1.33 1.80 0.11; In -0.23 2.11 -1.17; O -0.88 -2.17 0.70; O -2.03 1.37 -0.28; O 0.61 0.74 -2.62; O 2.42 -1.34 0.65; O -2.00 -0.84 -1.87; Zn 0.66 2.05 1.92; In 1.03 -2.98 0.56; O 1.34 -2.52 -1.46; Ga -0.69 -0.47 -3.14; O 1.68 0.63 2.81", "imaginary_wavenumber_cm⁻¹": 149}, "end": {"hydrogen_is": "H on metal", "hydrogen": [{"nearest_O_Å": 2.342, "its_metals": "Ga at 1.56 Å (3 O)", "Bader_charge_e": -0.4}]}, "end_over_the_start_eV": {"r²SCAN": 0.49, "HSE06": 0.47, "DD-PBE0": 0.46, "HISS": 0.42, "HSE06, relaxed": 0.47}, "barrier_eV": {"r²SCAN": 0.84, "HSE06": 0.95, "DD-PBE0": 0.97, "HISS": 1.11, "HSE06, relaxed": 0.94}, "barrier's_range_across_methods": {"eV": 0.27, "percent_of_their_mean": 28}, "zero-point_change_eV": -0.04, "rates": {"100 °C": {"prefactor_THz": 90.0, "log10_of_the_rate_per_second": {"r²SCAN": 2.6, "HSE06": 1.2, "DD-PBE0": 0.9, "HISS": -1.0, "HSE06, relaxed": 1.3}, "range_in_decades": 3.6, "H's_rate_over_D's": 1.0}, "250 °C": {"prefactor_THz": 85.0, "log10_of_the_rate_per_second": {"r²SCAN": 5.8, "HSE06": 4.8, "DD-PBE0": 4.6, "HISS": 3.2, "HSE06, relaxed": 4.9}, "range_in_decades": 2.6, "H's_rate_over_D's": 1.0}, "400 °C": {"prefactor_THz": 84.0, "log10_of_the_rate_per_second": {"r²SCAN": 7.6, "HSE06": 6.8, "DD-PBE0": 6.7, "HISS": 5.6, "HSE06, relaxed": 6.9}, "range_in_decades": 2.0, "H's_rate_over_D's": 1.1}}}, {"hop": "H moves among the metals", "saddles_on_the_way": 1, "H_moves_Å": [3.3], "film's_change": {"furthest_move": "Zn by 0.60 Å", "move_over_0.5_Å": "1 Zn and 1 O", "bonds_made": "1 Zn–O"}, "saddle": {"its_unstable_mode_moves_most": "H", "hydrogen": [{"nearest_O_Å": 2.488, "its_metals": "Zn at 1.63 Å (3 O)", "Bader_charge_e": -0.37}], "atoms_within_3.5_Å_of_the_moving_H_xyz": "H 0.00 0.00 0.00; Zn -0.19 -0.77 1.42; O -1.01 -0.42 -2.23; O 1.61 -0.09 1.98; O -2.38 0.49 0.79; O 1.55 2.05 -0.22; O -0.87 -2.40 0.54; In -2.24 -1.18 -0.66; In 1.22 2.14 1.76; In 0.75 -1.56 -2.48; Ga 2.82 1.02 -1.06; O 2.23 -0.03 -2.42; In -2.27 2.54 0.80", "imaginary_wavenumber_cm⁻¹": 157}, "end": {"hydrogen_is": "H on metal", "hydrogen": [{"nearest_O_Å": 2.521, "its_metals": "In at 1.87 Å (5 O), Zn at 2.17 Å (4 O)", "Bader_charge_e": -0.44}]}, "end_over_the_start_eV": {"r²SCAN": 0.35, "HSE06": 0.35, "DD-PBE0": 0.36, "HISS": 0.39}, "barrier_eV": {"r²SCAN": 0.85, "HSE06": 0.94, "DD-PBE0": 0.95, "HISS": 1.04, "HSE06, relaxed": 0.92}, "barrier's_range_across_methods": {"eV": 0.19, "percent_of_their_mean": 20}, "zero-point_change_eV": -0.05, "rates": {"100 °C": {"prefactor_THz": 98.0, "log10_of_the_rate_per_second": {"HSE06": 1.3, "DD-PBE0": 1.2, "HISS": -0.1, "HSE06, relaxed": 1.6}, "range_in_decades": 1.7, "H's_rate_over_D's": 1.3}, "250 °C": {"prefactor_THz": 78.0, "log10_of_the_rate_per_second": {"HSE06": 4.9, "DD-PBE0": 4.7, "HISS": 3.9, "HSE06, relaxed": 5.1}, "range_in_decades": 1.2, "H's_rate_over_D's": 1.2}, "400 °C": {"prefactor_THz": 70.0, "log10_of_the_rate_per_second": {"HSE06": 6.8, "DD-PBE0": 6.7, "HISS": 6.1, "HSE06, relaxed": 7.0}, "range_in_decades": 0.9, "H's_rate_over_D's": 1.2}}, "notes": ["At the saddle, in r²SCAN, the highest filled level lies over the conduction edge or within 0.3 eV of it, so in a larger cell the band may take its electrons.", "At the end, relaxing in HSE06 led to another structure, with a move of 0.8 Å, so that has no value."]}]}], "note_on_the_runs": "A run of rough relaxations has up to four, with the time of all and the steps of the longest.", "run_times": ["rough r²SCAN relaxations of a search, in our DFT code, 10 runs (172 atoms): 93 to 571 s each on 8 vCPUs (AMD EPYC).", "rough r²SCAN bands, with their saddles and descents, in our DFT code, 39 runs (172 atoms): 163 to 2,522 s each on 8 vCPUs (AMD EPYC, Intel Xeon).", "r²SCAN saddle search and single point, in our DFT code, 6 runs (172 atoms): 242 to 1,418 s each on 8 vCPUs (AMD EPYC).", "single points in HSE06, DD-PBE0, HISS, with the search for lower states, in our DFT code, 10 runs (172 atoms): 41 to 124 s each on one H200.", "HSE06 saddle search and single point, in our DFT code, 5 runs (172 atoms): 30 to 44 s each on one H200.", "r²SCAN relaxation and single point, in our DFT code, 5 runs (172 atoms): 195 to 401 s each on 8 vCPUs (AMD EPYC, Intel Xeon).", "HSE06 relaxation and single point, in our DFT code (172 atoms): 29 s on one H100.", "the whole cell's rough r²SCAN force constants, by finite differences, in our DFT code, 7 runs (172 atoms): 172 to 236 s each on one H200.", "HSE06 relaxation and single point, in our DFT code, 4 runs (172 atoms): 23 to 28 s each on one H200."]}